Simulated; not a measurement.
{"step": "Ni(tmeda)Cl2* → NiCl2* + tmeda*", "covered_by": "Ni*, 36 in the cell, or 21.9 a nm²", "abbreviations": {"tmeda": "tetramethylethylenediamine, C6H16N2"}, "face": "NiAl(110)", "about": "Part of a network of reactions for the thermal atomic layer deposition of NiAl on itself. The slab was cut from the crystal at rev-vdW-DF2's lattice (a = 2.881 Å), and is 6.2 Å thick, with its lowest 50% of atoms held and Al and Ni outermost. In rev-vdW-DF2 it had the lowest surface energy of 8 endings of 5 low-index faces that aren't polar, each in its smallest cell, at chemical potentials midway between those of the film's equilibria with its two neighbouring solids. In rev-vdW-DF2's tests of this slab with Cl, CO and an adatom, a finer k-mesh than the energies' moved an energy of adsorption by up to 0.02 eV (1.2%), a wider cell (where the site was the same) by 0.01 eV (1.1%), and more held layers by 0.04 eV (2.9%), where the percentages are of those energies' mean size.", "method": "Plane-wave PAW DFT in our DFT code. rev-vdW-DF2 made the structures and vibrations, from starts that learned potentials proposed, and r²SCAN+rVV10, optB88-vdW and RPBE are single points on those structures. optB88-vdW is close kin to rev-vdW-DF2, so their agreement shows little. RPBE has no dispersion, so it binds large fragments too weakly, to the slab and to each other. A star marks what is adsorbed. Energies are electronic, with no zero-point energy unless they say so. PET-MAD ran with D3 dispersion. The slab is Al56Ni56, with its lowest 56 atoms held, in a cell of 1.64 nm² by 27.5 Å, with a dipole correction. Its k-mesh is 2×2 shifted for structures and 3×3 for energies, which are extrapolated from a Gaussian smearing of 0.2 eV. Each energy had a search for lower electronic states. rev-vdW-DF2's also tested for a magnet, and the other methods have spin only where it found one. In a bond or a structure the slab's atoms are marked (s) and the layer's (l), and z is from the slab's highest atom under the layer alone. Atoms count as bonded within 1.22 times the sum of their covalent radii plus 0.1 Å, and hollows of different stacking aren't told apart. Wavenumbers are with the slab held still, so by the reduced mass the stretch of a bond to one of its atoms is too low, by up to about half where that atom is much the lighter. The layer is held still too, so the stretch of a heavy atom's bond to one of its light atoms can be several times too low. The layer serves as the surface. Its atoms stay near their places in the lowest arrangement found in which all touch the slab, and none of the slab's moves by over about 1.8 Å. Each energy is taken against that layer alone. Whatever the equation names is added to the whole layer. Whether such a layer would form, or last at a process's temperature, isn't tested here. Each reactant and product is at its lowest found, in a cell of its own with the whole layer. But Ni(tmeda)Cl2* was sought by landing the free molecule, so a lower form may lie behind a barrier. A path may pass through such a form, and the values still count from the given one.", "the_layer_alone_in_rev-vdW-DF2": {"copies_by_their_bonds": {"Ni to 2 Al and 1 Ni": 16, "Ni to 2 Al and 2 Ni": 6, "Ni to 1 Al": 6, "Ni to 1 Al and 2 Ni": 4, "Ni to 1 Ni": 4}, "contacts_of_bonding_length_between_copies": {"Ni–Ni": 108}}, "search": "The learned potential PET-MAD began 64 scans, and refined the lowest. DFT tried 3 of its lowest paths, and a lower one may exist. Moves between sites are taken to be faster than the step.", "known_errors": ["Against 15 barriers of small molecules on Ru, Rh, Ir and NiAl, derived from measurements (three are those of functionals that match molecular beams, one of them RPBE), the mean absolute error was 0.41 eV (46% of the mean size) in rev-vdW-DF2, 0.50 (55%) in r²SCAN+rVV10, 0.35 (39%) in optB88-vdW and 0.16 (18%) in RPBE. On average rev-vdW-DF2 put the 7 from the gas 0.56 eV (77%) too low, the 5 splittings on the surface 0.29 eV (31%) too low and the 3 recombinations 0.28 eV (22%) too high. In rev-vdW-DF2, 29 differences between them of over 0.2 eV (0.87 on average) were 58% off, and 86% had the right sign. So rev-vdW-DF2 missed our pass mark (0.2 eV and 25%, with differences under 50% off and 85% right in sign). RPBE met it. Trends between faces are barely tested. No measured case had a halogen, a precursor or a large ligand, or was on Mo or a silicide.", "In all 26 whole reactions that were checked against tabulated enthalpies (of metal halides, carbonyls and RuO₄), all four methods put the way from the gaseous precursor to the film too far uphill, by a mean 1.6 to 1.9 eV a molecule (47% to 57% of the mean size). Their spread doesn't show this error, and how it's shared among the steps is unknown.", "That check is of clean faces. Among spectators only two values were checked, water's binding among O on Ru and CO's barrier to burning among O on Rh (with 0.44 of a layer, against the measured 0.5), and the mean absolute error was 0.18 eV (20% of the mean size) in rev-vdW-DF2, 0.33 (37%) in r²SCAN+rVV10, 0.18 (21%) in optB88-vdW and 0.27 (30%) in RPBE. These are too few for a pass.", "A lower arrangement may exist. A fragment that is no step's reactant has seldom had such a start.", "Of 161 random states and tops on covered faces, a search twice as long from another seed found one lower by over 0.1 eV for 29 (18%), by 1.12 eV at most, and only a higher one for 25. It found one for 1 of the 2 that had none.", "In 14 random cases with no spin in the narrower cells, VASP's r²SCAN+rVV10 gave the saddles' heights over their two ends within 0.008 eV of this program's on average (1.0% of their mean size), and 0.04 eV at worst."], "outcome": "On the lowest proposed path DFT couldn't converge this step's saddle, so the barrier is only an estimate, which may be too high or too low. The top is no stationary point: DFT relaxed it with its reacting coordinates held where PET-MAD's path was highest, and with springs on any other bond within the adsorbate that was about to part. ", "in_rev-vdW-DF2": {"apart": {"Ni(tmeda)Cl2*": "Ni to 1 Ni; Cl to 1 Ni (×2)"}, "at_the_top": {"bonds_to_the_slab_Å": {"Cl26–Ni(l)": [2.2, 2.42], "Cl27–Ni(l)": [2.23, 2.29]}, "own_bonds_Å": {"Ni1–N6": 2.05, "C2–N6": 1.48, "N6–C7": 1.48, "N6–C11": 1.49, "C11–C14": 1.51, "Ni1–N17": 2.27, "C14–N17": 1.48, "N17–C18": 1.48, "N17–C22": 1.48, "Ni1–Cl26": 2.51, "Ni1–Cl27": 2.28}, "bader_charge_e": -0.22, "bader_charges_e": {"Ni1": 0.63, "C2": 0.29, "N6": -0.93, "C7": 0.28, "C11": 0.3, "C14": 0.31, "N17": -0.94, "C18": 0.28, "C22": 0.31, "Cl26": -0.53, "Cl27": -0.51}, "work_function_eV": {"the_layer_alone": 5.33, "with_it": 3.82}, "moment_of_the_cell_μB": {"the_layer_alone": 5.74, "with_it": 3.8}, "wavenumbers_cm-1": "19i 39 44 56 59 76 85 99 118 132 152 162 169 196 218 229 238 248 266 282 288 295 304 365 389 429 445 465 483 585 763 789 920 937 979 995 1000 1029 1052 1075 1080 1106 1142 1165 1191 1218 1222 1266 1270 1336 1368 1381 1384 1405 1411 1415 1417 1418 1429 1437 1442 1444 1445 1452 1467 2868 2886 2893 2894 2896 2911 2947 2961 2966 2983 2994 2999 3018 3040 3054 3059"}}, "notes": ["Each method takes the free molecule at its own lowest spin, with 0 unpaired electrons in rev-vdW-DF2, but 2 in r²SCAN+rVV10 and 2 in RPBE. On the surface they all began from rev-vdW-DF2's spin, so one that favours another may bind it too weakly, by up to several tenths of an eV.", "Ni(tmeda)Cl2* is taken as it lands from the gas, with no full bond from its Ni to the slab. A form with one may be much lower, and may be the one in which it lands on another face.", "The clean face's top is no saddle.", "The two faces' tops are bound in unlike ways, so their difference includes a change of path.", "Where a top lies below the reactants or the products, the barrier is only the rise to the higher of those."], "doubts": ["Some of these results are doubtful; see the notes after them."], "notes_on_the_results": {"doubts": ["Ni(tmeda)Cl2* has a moment in r²SCAN+rVV10 and RPBE that differs from rev-vdW-DF2's by over 2 μB, so that energy may include the slab's own magnetism.", "Ni(tmeda)Cl2* had the program's warning on its electronic state: unconfirmed state.", "In rev-vdW-DF2 1 of 4 starts of Ni(tmeda)Cl2* didn't stay as they were. The lowest of those became Ni(tmeda)* + 2 Cl*, 1.46 eV below the given state, which may be short-lived.", "The top has a moment in r²SCAN+rVV10 and RPBE that differs from rev-vdW-DF2's by over 2 μB, so that energy may include the slab's own magnetism.", "The layer alone has a moment in r²SCAN+rVV10 and RPBE that differs from rev-vdW-DF2's by over 2 μB, so that energy may include the slab's own magnetism.", "The layer alone had the program's warning on its electronic state: unconfirmed state."]}, "run_times": ["a search for a fragment's layers with the learned potential PET-MAD (151 atoms): 4,336 s on 16 vCPUs (AMD EPYC).", "anneals by molecular dynamics, and relaxations with a learned potential, and not DFT (148 atoms): 65 s on one shared H100.", "relaxations with a learned potential, and not DFT (148 atoms): 2 s on one shared H100.", "rev-vdW-DF2 relaxation of a slab in our DFT code, 4 runs (148 atoms): 333 to 999 s each on 16 vCPUs (AMD EPYC).", "rev-vdW-DF2 single point on a slab in our DFT code, with a search for lower electronic states, 3 runs (148 to 175 atoms): 830 to 1,083 s each on 32 vCPUs (AMD EPYC).", "a search for a fragment's poses with the learned potential PET-MAD (175 atoms): 2,976 s on 16 vCPUs (Intel Xeon).", "a search for a step's saddles with the learned potential PET-MAD (175 atoms): 7,552 s on 16 vCPUs (AMD EPYC).", "rev-vdW-DF2 search for a saddle and its ends in our DFT code, with the learned potential PET-MAD choosing the steps (175 atoms): 22,061 s on 16 vCPUs (AMD EPYC).", "r²SCAN+rVV10 single point on a slab in our DFT code, with a search for lower electronic states, 2 runs (148 to 175 atoms): 811 to 904 s each on 32 vCPUs (AMD EPYC).", "optB88-vdW single point on a slab in our DFT code, with a search for lower electronic states, 2 runs (148 to 175 atoms): 424 to 646 s each on 32 vCPUs (AMD EPYC).", "RPBE single point on a slab in our DFT code, with a search for lower electronic states, 2 runs (148 to 175 atoms): 312 to 657 s each on 32 vCPUs (AMD EPYC, Intel Xeon).", "rev-vdW-DF2 single point on a slab in our DFT code, with a search for lower electronic states (148 atoms): 471 s on 16 vCPUs (AMD EPYC).", "rev-vdW-DF2 force constants of an adsorbate by finite differences in our DFT code, 5 runs (175 atoms): 2,436 to 4,453 s each on 16 vCPUs (AMD EPYC, Intel Xeon)."]}